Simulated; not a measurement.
{"formula": "Sr2CuRuO6", "space_group": "I4/m", "property": "plasma frequency and Fermi velocity", "method": {"name": "r²SCAN+U (U = 3 eV on Cu)", "program": "The DFT code and BoltzTraP2 26.3.1", "known_error": "In our tests on 28 metals, its plasma frequencies missed the measured ones by 13% in the median and were mostly too high, most of all in the magnets Fe and FeSn, at 1.7 and 2.6 times the measured."}, "notes": ["BoltzTraP2 interpolated the bands from 868 irreducible k-points. The sums over the Fermi surface are at 300 K, without spin–orbit coupling. The plasma frequency is Drude's, unscreened. All electrons are taken to have one mean free path λ, which isn't calculated. Correlations that make electrons heavier are left out.", "These figures depend on the U, and this method can leave a real Mott insulator metallic.", "These are the figures of the magnetic order that is given, and can change much with that order.", "The remaining notes are on the crystal's structure and ground state.", "r²SCAN+U can choose the wrong magnetic order, or give one to a crystal that really has none."], "caution": "The crystal's structure or ground state is in some doubt; see the notes after the results.", "values": {"plasma_frequency_eV": 1.46, "rms_fermi_velocity_1e5_m_per_s": 1.43, "resistivity_times_mean_free_path_1e-16_ohm_m2": 36.1, "lowest_plasma_frequency_eV": 1.29, "highest_plasma_frequency_eV": 1.53, "resistivity_times_mean_free_path_along_best_axis_1e-16_ohm_m2": 34.8, "resistivity_times_mean_free_path_along_worst_axis_1e-16_ohm_m2": 39.0, "spin_polarisation_of_current_percent": 100}, "structure": {"cell": {"a": 5.344, "c": 8.506}, "sites": [["Sr", "4d", 0, 0.5, 0.25], ["Cu", "2a", 0, 0, 0], ["Ru", "2b", 0, 0, 0.5], ["O", "4e", 0, 0, 0.2728], ["O", "8h", 0.1992, 0.3076, 0]], "relaxed_in": "r²SCAN+U (U = 3 eV on Cu)", "starting_structure": "a calculated one from the Open Quantum Materials Database"}, "ground_state": {"method": "r²SCAN+U", "program": "dft", "energy_above_hull_meV_per_atom": 15, "magnetic_order": "ferrimagnetic"}, "notes_on_the_results": {"notes": ["The plasma frequency is 1.53 eV in the ab plane and 1.29 along c, with a root mean square of 1.46.", "The resistivity times λ is 34.8 × 10⁻¹⁶ Ω m² in the ab plane and 39.0 along c, with a harmonic mean of 36.1.", "The mean plasma frequency is 1.46 eV for the majority spin and 0.00 eV for the minority spin, which add in squares. In these sums the two spins have 0.48 and 0.00 states per eV and atom. With one relaxation time, the current's spin polarisation is 100%, in favour of the majority spin.", "The remaining notes are on the crystal's structure and ground state.", "The crystal's relaxation began in space group P-1 with 10 atoms in the primitive cell, and ended within 0.03 Å of the higher symmetry of space group I4/m.", "The crystal comes out as a metal with its U, which suits insulators: a U favours moments, and an order of charges or orbitals that would open a gap can be missed.", "The ground state leaves out spin–orbit coupling, which is strong on Ru, and can change or remove the moments, and with them the order and any gap."]}, "run_times": {"this_property": ["r²SCAN+U single point with band energies, 3 runs (10 atoms, 9×9×9 k-mesh, spin-polarised): from 29 s (bands at 325 k-points) to 46 s (bands at 320 k-points) on 16 vCPUs (AMD EPYC), summing to 1.9 min.", "BoltzTraP2, band interpolation and Boltzmann transport, 2 runs (10 atoms, 5 bands): 3 s (325 irreducible k-points) and 5 s (868 irreducible k-points) on 4 vCPUs (AMD EPYC).", "Together these used 31 vCPU-minutes."]}}